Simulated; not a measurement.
{"formula": "Cu3PO4", "space_group": "P-3m1", "property": "lattice thermal conductivity", "of": {"temperature_K": 600}, "method": {"name": "the phonons' Boltzmann equation with three-phonon, four-phonon and isotope scattering, and wave-like tunnelling between branches, on forces from r²SCAN", "program": "The DFT code, phono3py 4.13 and FourPhonon 1.3, with our own scripts for the force constants", "known_error": "In our tests near 300 K, some in PBEsol, crystals that were too anharmonic for this method or had imaginary modes came out at 0.3 to 4 times the measured value."}, "notes": ["The crystal is taken as perfectly ordered, and any mixing of its elements on one kind of site, as in a solid solution, would usually lower the conductivity, and greatly if their masses differ widely.", "An element's sites are numbered in the order in which the structure lists them.", "Wavevectors q are in the reciprocal axes of the conventional cell.", "The remaining notes are on the crystal's structure and ground state.", "r²SCAN binds monovalent Cu in oxides too weakly against divalent Cu and the metal, by about 0.1 eV for each Cu atom in our test against measurement. So it makes Cu₂O unstable against CuO and Cu, though the real one is stable.", "r²SCAN puts Cu's and Ag's filled d levels too high, so such a compound's gap is typically 0.8 to 1.5 eV too narrow, and can close."], "caution": "Some of these results are doubtful; see the notes after them.", "values": {"conductivity_W_per_m_K": null}, "structure": {"cell": {"a": 6.308, "c": 5.272}, "sites": [["Cu", "6i", 0.1332, 0.8668, 0.2343], ["P", "2d", "1/3", "2/3", 0.8076], ["O", "2d", "1/3", "2/3", 0.0991], ["O", "6i", 0.2018, 0.7982, 0.6999]], "relaxed_in": "r²SCAN", "starting_structure": "a calculated one from the Open Quantum Materials Database"}, "ground_state": {"method": "r²SCAN", "program": "dft", "energy_above_hull_meV_per_atom": 98, "magnetic_order": "none"}, "notes_on_the_results": {"notes": ["The conductivity isn't settled, since at 600 K the calculated widths of its phonons are on average 56.3% of their frequencies, counting none as over 100%, and we trust this perturbation theory only up to 8%. Without four-phonon scattering, whose calculated rates are unsure once they are so high, the mean width would be 35.3%. The fitted force constants give no imaginary phonon.", "The solution itself came to 1.18 W/(m K), as a mean over directions. That and the figures below may be far off, and count as no values. In our tests, crystals that were too anharmonic mostly came out at 0.4 to 0.9 times their measured conductivities, but CuI at 4 times. The force constants were fitted to the forces in 84 randomly displaced supercells, with Born charges found by perturbation theory with r²SCAN.", "By direction, the solution came to 1.26 W/(m K) in the plane of a and b, and 1.03 along c.", "The heat capacity is 3.31 MJ/(m³ K). In displacements as large as classical thermal motion's, the cubic forces are 25% of the harmonic ones. The strongest bonds set that figure, which says little of a loosely held atom. Over all the modes, most of which carry little heat, the phonons' widths are on average 56.3% of their frequencies, and would be 35.3% without four-phonon scattering. Four-phonon collisions make 39% of the scattering of those that carry the heat.", "Half of the heat is carried by phonons below 285 cm⁻¹, and nine tenths below 541, in a spectrum that reaches 1082 and whose widest gap runs from 576 to 940. Half is carried by free paths of over 0.15 nm, in modes that hold 8.8% of the heat capacity. Half is carried by phonons that are faster than 2.6 km/s, and half by those that live longer than 0.05 ps. These medians follow whichever modes still carry the heat, so more scattering can raise them.", "By frequency, in steps of 200 cm⁻¹ from zero, the shares of the heat are 36, 51, 7, 0, 1 and 5%. By branch, counted from the lowest at each wavevector, the first 6 carry 1, 2, 2, 2, 3 and 1%, and the other 42 together 89%.", "These are the 8 modes with the largest shares of the heat on this mesh of 441 wavevectors, each with its number of equivalent wavevectors, its frequency, speed and lifetime, and their joint share: branch 5 at q = (0, 0, 1/9), ×2, 23 cm⁻¹, 3.2 km/s, 0.57 ps, 0.9%; branch 5 at q = (1/7, 0, 0), ×6, 49 cm⁻¹, 4.3 km/s, 0.08 ps, 0.8%; branch 25 at q = (1/7, 1/7, 4/9), ×12, 290 cm⁻¹, 4.8 km/s, 0.05 ps, 0.7%; branch 25 at q = (1/7, 1/7, 1/3), ×12, 292 cm⁻¹, 4.8 km/s, 0.05 ps, 0.7%; branch 3 at q = (1/7, 0, 0), ×6, 22 cm⁻¹, 2.3 km/s, 0.21 ps, 0.6%; branch 25 at q = (1/7, 1/7, 2/9), ×12, 297 cm⁻¹, 4.5 km/s, 0.04 ps, 0.6%; branch 27 at q = (1/7, 2/7, 1/9), ×12, 305 cm⁻¹, 4.6 km/s, 0.04 ps, 0.6%; branch 27 at q = (2/7, 1/7, 1/9), ×12, 309 cm⁻¹, 4.6 km/s, 0.04 ps, 0.5%. The modes nearest Γ also stand for the longer waves that the mesh misses, so their shares, and those of the lowest frequencies, depend on the mesh. The four-phonon rates are sampled at random, so the lifetime and share of a mode that is scattered mostly that way can be far off.", "It would be 11% higher without four-phonon scattering, the same with one isotope of each element, and 1% lower by relaxation times, which treat every collision as resisting the flow. Tunnelling between modes gives 90% of it, or 1.1 W/(m K), which is left out of the shares of the heat above. In grains of 100 nm, whose walls scatter every phonon, it is 1.18 W/(m K), or 100% as much. Of the heat in those grains, tunnelling aside, half is carried below 285 cm⁻¹ and nine tenths below 541, and the lowest three branches carry 5%. With the bulk crystal's tunnelling, the conductivity within such a grain is 1.26 W/(m K) along a, 1.26 along b and 1.03 along c. Tunnelling isn't calculated again for the mean values without four-phonon scattering, with one isotope of each element and in grains, but is held at 1.1 W/(m K).", "By the fitted force constants, the lowest optical mode at Γ is 11 cm⁻¹, with 87% of its kinetic energy on Cu and 11% on O (10% on O2); and the lowest mode of the waves that double the cell, at M, is 28 cm⁻¹, moving the atoms mostly along c, with 78% of its kinetic energy on Cu and 15% on O (11% on O2). Under 40 cm⁻¹ the fit can be off by tens of cm⁻¹, and can hide a weak instability.", "At 600 K its phonons are strongly damped. Heat then also shifts their frequencies, which is left out, and can change the value by a third or more.", "In its harmonic spectrum, by frozen waves, a mode at Γ or on the zone's boundary is too soft, beside the calculation's noise, to be sure of its frequency or that it's real."]}, "run_times": {"this_property": ["Drawing of randomly displaced supercells: 2 s on 4 vCPUs (AMD EPYC).", "r²SCAN single point, 88 runs: from 11 s (48 atoms, 12 k-points) to 41 s (80 atoms, 12 k-points) on 16 vCPUs (AMD EPYC), summing to 33 min.", "r²SCAN DFPT permittivity and Born charges with their ground state (16 atoms, 150 k-points, further k-points of its own for the field's response): 31 s on 16 vCPUs (AMD EPYC).", "phono3py and FourPhonon, phonon Boltzmann transport with three-phonon scattering and randomly sampled four-phonon processes, after a fit of force constants to given forces (16 atoms, 441 three-phonon q-points): 2.2 min on 16 vCPUs (AMD EPYC).", "Together these used 9.6 vCPU-hours."]}}